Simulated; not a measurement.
{"material": "Sb(0001) on YB₆(111) (calcium hexaboride structure)", "family": "metal films on borides", "design": {"metal": "Sb(0001)", "substrate": "YB6(111)"}, "interface": "Sb(0001) on YB₆(111) (calcium hexaboride structure)", "metal_structure": "α-arsenic", "model": "A clean film on a clean face, at 0 K. It is strained to a common cell with at least six of its atoms to a layer, and never to a smaller one or a multiple of that, even where the two lattices match, so it usually meets the face at many different sites. The work of adhesion is the work to part them, or twice the metal's surface energy if that is less. The contact angle follows from it by the Young–Dupré equation.", "method": "r²SCAN+rVV10 with PAW at 450 eV, in the DFT code. The learned potential PET-MAD searched for the face's reconstruction and the film's placing, and DFT relaxed the lowest that it found, with the ceramic's lower half held and the film's outer layers rigid. There is no dipole correction. Each material's crystal and surface energy, and an insulator's band edges, were calculated once beforehand, and aren't among this design's timed runs.", "check_against_measurements": {"summary": "The work of adhesion was compared with published wetting, mostly read at second hand (Samsonov 1973, Passerone 2006 and 2007, and others). Nearly all is of liquid drops, whose works were divided by 0.78, the median ratio of the liquids' measured tensions to the calculated surface energies. On 18 pairs, changes were 1.21 J/m² off, against 1.36 for predicting none. All 18 were calculated to wet fully, though 13 were measured at over 90°, perhaps on oxidised faces. Each value is then twice the metal's surface energy, whatever the substrate. With one disputed pair, Cu on TiB₂, the method is no better than predicting no change. The height is unchecked. Those pairs are all on TiB₂, ZrB₂ and HfB₂, so the other borides are unchecked, as are films of Sb, Bi and compounds.", "properties": {"work of adhesion": {"bar": "missed, with an error in a change of 1.21 J/m² where at most 0.45 was allowed, and 55% of signs right where 80% were needed", "least_change_taken_as_resolved": "1.3 J/m²"}}}, "work_of_adhesion_J_per_m2": 0.52, "work_to_part_J_per_m2": 0.52, "work_to_part_before_sides_relax_J_per_m2": 0.65, "work_to_part_by_PET_MAD_J_per_m2": 0.29, "contact_angle_degrees": 42, "metal_surface_energy_J_per_m2": 0.3, "ceramic_surface_energy_mean_of_both_faces_J_per_m2": 1.6, "first_layer_above_highest_ceramic_atom_angstrom": 2.36, "first_layer_to_nearest_ceramic_atom": {"Sb–B": {"least_angstrom": 2.39, "mean_angstrom": 2.94}, "Sb–Y": {"least_angstrom": 3.27, "mean_angstrom": 3.81}}, "in_the_top_angstrom_of_a_cell_of_the_bare_face": "6 B and 1 Y", "area_angstrom2": 115.6, "film_principal_strains": [0.0089, 0.0089], "angle_as_laid_between_film_shortest_in_plane_bond_and_face_shortest_repeat_degrees": 19.1, "k_mesh": [3, 3, 1], "crystals": ["YB₆ is indexed in Pm-3m, with a = 4.084 Å, as DFT relaxed it. It started from the Materials Project's entry mp-2203, which PET-MAD relaxed first.", "Sb is indexed in R-3m, with a = 4.328 Å, c = 11.344 Å, as DFT relaxed it. It started from the Crystallography Open Database's entry 9009655, which PET-MAD relaxed first."], "structure_relaxed_by_PET_MAD": {"cell_angstrom": [[5.776, 10.005, 0.0], [-11.552, 0.0, 0.0], [0.0, 0.0, 30.44]], "elements": ["B", "B", "B", "B", "B", "B", "B", "B", "B", "B", "B", "B", "Y", "Y", "Y", "Y", "B", "B", "B", "B", "B", "B", "B", "B", "B", "B", "B", "B", "B", "B", "B", "B", "B", "B", "B", "B", "B", "B", "B", "B", "Y", "Y", "Y", "Y", "B", "B", "B", "B", "B", "B", "B", "B", "B", "B", "B", "B", "B", "B", "B", "B", "B", "B", "B", "B", "B", "B", "B", "B", "Y", "Y", "Y", "Y", "B", "B", "B", "B", "B", "B", "B", "B", "B", "B", "B", "B", "B", "B", "B", "B", "B", "B", "B", "B", "B", "B", "B", "B", "Y", "Y", "Y", "Y", "B", "B", "B", "B", "B", "B", "B", "B", "B", "B", "B", "B", "Sb", "Sb", "Sb", "Sb", "Sb", "Sb", "Sb", "Sb", "Sb", "Sb", "Sb", "Sb", "Sb", "Sb", "Sb", "Sb", "Sb", "Sb", "Sb", "Sb", "Sb", "Sb", "Sb", "Sb", "Sb", "Sb", "Sb", "Sb", "Sb", "Sb", "Sb", "Sb", "Sb", "Sb", "Sb", "Sb", "Sb", "Sb", "Sb", "Sb", "Sb", "Sb"], "positions_angstrom": [[-2.084, 4.54, 5.501], [0.804, 9.542, 5.501], [-7.86, 4.54, 5.501], [-4.972, 9.542, 5.501], [2.086, 4.538, 5.502], [4.974, 9.541, 5.502], [-3.69, 4.538, 5.502], [-0.802, 9.541, 5.502], [0.0, 0.928, 5.5], [2.888, 5.93, 5.5], [-5.776, 0.928, 5.5], [-2.888, 5.93, 5.5], [-2.89, 1.671, 6.113], [-0.002, 6.673, 6.113], [-8.666, 1.671, 6.113], [-5.778, 6.673, 6.113], [-0.861, 3.833, 6.274], [2.027, 8.835, 6.274], [-6.637, 3.833, 6.274], [-3.749, 8.835, 6.274], [0.862, 3.832, 6.275], [3.75, 8.835, 6.275], [-4.914, 3.832, 6.275], [-2.026, 8.835, 6.275], [0.0, 2.34, 6.273], [2.888, 7.342, 6.273], [-5.776, 2.34, 6.273], [-2.888, 7.342, 6.273], [0.869, 2.832, 7.724], [3.757, 7.835, 7.724], [-4.907, 2.832, 7.724], [-2.019, 7.835, 7.724], [-0.87, 2.833, 7.724], [2.018, 7.835, 7.724], [-6.646, 2.833, 7.724], [-3.758, 7.835, 7.724], [0.0, 4.338, 7.724], [2.888, 9.341, 7.724], [-5.776, 4.338, 7.724], [-2.888, 9.341, 7.724], [-5.776, 0.007, 8.303], [-2.888, 5.01, 8.303], [0.0, 0.007, 8.303], [2.888, 5.01, 8.303], [-3.758, 2.17, 8.683], [-0.87, 7.172, 8.683], [-9.534, 2.17, 8.683], [-6.646, 7.172, 8.683], [-2.018, 2.17, 8.683], [0.87, 7.172, 8.683], [-7.794, 2.17, 8.683], [-4.906, 7.172, 8.683], [-2.888, 0.663, 8.683], [0.0, 5.665, 8.683], [-8.664, 0.663, 8.683], [-5.776, 5.665, 8.683], [-1.995, 1.194, 10.104], [0.858, 6.148, 10.096], [-7.748, 1.148, 10.089], [-4.924, 6.184, 10.111], [-3.733, 1.175, 10.113], [-0.882, 6.189, 10.099], [-9.521, 1.135, 10.105], [-6.685, 6.14, 10.091], [-2.892, 2.722, 10.089], [0.024, 7.677, 10.095], [-8.666, 2.65, 10.109], [-5.807, 7.681, 10.101], [0.073, 3.248, 10.556], [2.952, 8.447, 10.537], [-5.746, 3.337, 10.466], [-2.972, 8.347, 10.531], [-0.856, 0.511, 11.049], [1.969, 5.451, 11.051], [-6.562, 0.484, 11.014], [-3.76, 5.584, 11.07], [-4.838, 0.47, 11.07], [-2.041, 5.576, 11.058], [-10.681, 0.491, 11.052], [-7.857, 5.447, 11.018], [-2.91, 4.082, 11.017], [0.072, 8.99, 11.049], [-8.729, 3.958, 11.067], [-5.787, 9.008, 11.047], [-2.039, 4.558, 12.478], [0.913, 9.476, 12.537], [-7.872, 4.468, 12.497], [-4.923, 9.483, 12.502], [1.964, 4.474, 12.532], [4.898, 9.523, 12.5], [-3.753, 4.58, 12.496], [-0.81, 9.491, 12.468], [0.023, 0.994, 12.504], [2.839, 5.961, 12.472], [-5.714, 0.961, 12.496], [-2.884, 6.06, 12.539], [-2.91, 1.934, 12.747], [-0.007, 6.695, 12.75], [-8.424, 1.571, 12.74], [-6.004, 6.516, 12.743], [-0.863, 3.756, 13.188], [2.028, 8.745, 13.515], [-6.594, 3.769, 13.165], [-3.647, 8.826, 13.234], [0.776, 3.86, 13.503], [3.692, 8.746, 13.236], [-4.998, 3.824, 13.166], [-2.08, 8.852, 13.178], [-0.05, 2.42, 13.253], [2.924, 7.382, 13.181], [-5.747, 2.417, 13.166], [-2.812, 7.393, 13.519], [1.559, 8.684, 15.787], [2.501, 12.764, 15.842], [-1.794, 11.477, 15.843], [-5.79, 10.036, 15.882], [3.262, 17.053, 15.793], [-0.747, 15.836, 15.842], [6.706, 14.348, 15.777], [-0.958, 9.07, 17.227], [-0.013, 13.356, 17.23], [-4.166, 11.898, 17.418], [3.335, 10.501, 17.416], [0.794, 17.695, 17.409], [8.304, 16.332, 17.221], [4.182, 14.674, 17.226], [4.114, 8.125, 19.648], [4.939, 12.413, 19.648], [0.813, 10.984, 19.648], [-3.313, 9.554, 19.648], [5.764, 16.7, 19.648], [1.638, 15.271, 19.648], [-2.488, 13.842, 19.648], [1.638, 8.602, 21.159], [2.463, 12.889, 21.159], [-1.663, 11.46, 21.159], [-5.788, 10.031, 21.159], [3.288, 17.177, 21.159], [-0.837, 15.748, 21.159], [6.589, 14.318, 21.159], [-0.837, 9.078, 23.43], [-0.012, 13.366, 23.43], [-4.138, 11.936, 23.43], [3.288, 10.507, 23.43], [0.813, 17.653, 23.43], [8.239, 16.224, 23.43], [4.114, 14.795, 23.43], [4.114, 8.125, 24.94], [4.939, 12.413, 24.94], [0.813, 10.984, 24.94], [-3.313, 9.554, 24.94], [5.764, 16.7, 24.94], [1.638, 15.271, 24.94], [-2.488, 13.842, 24.94]]}, "structure_relaxed_by_DFT": {"cell_angstrom": [[5.776, 10.005, 0.0], [-11.552, 0.0, 0.0], [0.0, 0.0, 30.44]], "elements": ["B", "B", "B", "B", "B", "B", "B", "B", "B", "B", "B", "B", "Y", "Y", "Y", "Y", "B", "B", "B", "B", "B", "B", "B", "B", "B", "B", "B", "B", "B", "B", "B", "B", "B", "B", "B", "B", "B", "B", "B", "B", "Y", "Y", "Y", "Y", "B", "B", "B", "B", "B", "B", "B", "B", "B", "B", "B", "B", "B", "B", "B", "B", "B", "B", "B", "B", "B", "B", "B", "B", "Y", "Y", "Y", "Y", "B", "B", "B", "B", "B", "B", "B", "B", "B", "B", "B", "B", "B", "B", "B", "B", "B", "B", "B", "B", "B", "B", "B", "B", "Y", "Y", "Y", "Y", "B", "B", "B", "B", "B", "B", "B", "B", "B", "B", "B", "B", "Sb", "Sb", "Sb", "Sb", "Sb", "Sb", "Sb", "Sb", "Sb", "Sb", "Sb", "Sb", "Sb", "Sb", "Sb", "Sb", "Sb", "Sb", "Sb", "Sb", "Sb", "Sb", "Sb", "Sb", "Sb", "Sb", "Sb", "Sb", "Sb", "Sb", "Sb", "Sb", "Sb", "Sb", "Sb", "Sb", "Sb", "Sb", "Sb", "Sb", "Sb", "Sb"], "positions_angstrom": [[-2.084, 4.54, 5.501], [0.804, 9.542, 5.501], [-7.86, 4.54, 5.501], [-4.972, 9.542, 5.501], [2.086, 4.538, 5.502], [4.974, 9.541, 5.502], [-3.69, 4.538, 5.502], [-0.802, 9.541, 5.502], [0.0, 0.928, 5.5], [2.888, 5.93, 5.5], [-5.776, 0.928, 5.5], [-2.888, 5.93, 5.5], [-2.89, 1.671, 6.113], [-0.002, 6.673, 6.113], [-8.666, 1.671, 6.113], [-5.778, 6.673, 6.113], [-0.861, 3.833, 6.274], [2.027, 8.835, 6.274], [-6.637, 3.833, 6.274], [-3.749, 8.835, 6.274], [0.862, 3.832, 6.275], [3.75, 8.835, 6.275], [-4.914, 3.832, 6.275], [-2.026, 8.835, 6.275], [0.0, 2.34, 6.273], [2.888, 7.342, 6.273], [-5.776, 2.34, 6.273], [-2.888, 7.342, 6.273], [0.869, 2.832, 7.724], [3.757, 7.835, 7.724], [-4.907, 2.832, 7.724], [-2.019, 7.835, 7.724], [-0.87, 2.833, 7.724], [2.018, 7.835, 7.724], [-6.646, 2.833, 7.724], [-3.758, 7.835, 7.724], [0.0, 4.338, 7.724], [2.888, 9.341, 7.724], [-5.776, 4.338, 7.724], [-2.888, 9.341, 7.724], [-5.776, 0.007, 8.303], [-2.888, 5.01, 8.303], [0.0, 0.007, 8.303], [2.888, 5.01, 8.303], [-3.758, 2.17, 8.683], [-0.87, 7.172, 8.683], [-9.534, 2.17, 8.683], [-6.646, 7.172, 8.683], [-2.018, 2.17, 8.683], [0.87, 7.172, 8.683], [-7.794, 2.17, 8.683], [-4.906, 7.172, 8.683], [-2.888, 0.663, 8.683], [0.0, 5.665, 8.683], [-8.664, 0.663, 8.683], [-5.776, 5.665, 8.683], [-2.006, 1.186, 10.103], [0.862, 6.153, 10.099], [-7.766, 1.15, 10.1], [-4.92, 6.179, 10.116], [-3.745, 1.171, 10.116], [-0.88, 6.18, 10.098], [-9.524, 1.141, 10.103], [-6.674, 6.151, 10.1], [-2.891, 2.704, 10.1], [0.015, 7.674, 10.1], [-8.667, 2.655, 10.116], [-5.801, 7.677, 10.102], [0.005, 3.261, 10.485], [2.92, 8.361, 10.488], [-5.781, 3.336, 10.456], [-2.908, 8.349, 10.494], [-0.867, 0.509, 11.055], [1.978, 5.473, 11.071], [-6.595, 0.48, 11.045], [-3.765, 5.565, 11.087], [-4.855, 0.474, 11.088], [-2.026, 5.555, 11.07], [-10.68, 0.494, 11.055], [-7.839, 5.468, 11.044], [-2.9, 4.055, 11.044], [0.042, 8.978, 11.073], [-8.713, 3.963, 11.087], [-5.786, 9.002, 11.055], [-2.024, 4.54, 12.49], [0.903, 9.472, 12.54], [-7.848, 4.488, 12.512], [-4.924, 9.484, 12.498], [1.979, 4.48, 12.54], [4.894, 9.526, 12.498], [-3.742, 4.553, 12.512], [-0.837, 9.484, 12.493], [0.022, 1.002, 12.5], [2.857, 5.982, 12.491], [-5.741, 0.961, 12.513], [-2.885, 6.052, 12.54], [-2.863, 1.875, 12.754], [0.003, 6.63, 12.674], [-8.505, 1.54, 12.755], [-5.97, 6.598, 12.755], [-0.856, 3.758, 13.259], [2.053, 8.77, 13.495], [-6.583, 3.789, 13.217], [-3.686, 8.845, 13.316], [0.794, 3.841, 13.497], [3.723, 8.77, 13.316], [-4.978, 3.805, 13.217], [-2.102, 8.874, 13.264], [-0.043, 2.396, 13.317], [2.955, 7.384, 13.263], [-5.766, 2.407, 13.216], [-2.855, 7.399, 13.495], [1.605, 8.702, 15.838], [2.495, 12.798, 15.868], [-1.739, 11.462, 15.872], [-5.78, 10.023, 15.85], [3.219, 17.066, 15.838], [-0.777, 15.796, 15.87], [6.716, 14.284, 15.84], [-0.959, 9.05, 17.283], [-0.007, 13.352, 17.311], [-4.151, 11.871, 17.423], [3.347, 10.501, 17.415], [0.786, 17.683, 17.416], [8.299, 16.331, 17.283], [4.198, 14.674, 17.283], [4.119, 8.114, 19.607], [4.944, 12.402, 19.607], [0.818, 10.972, 19.607], [-3.308, 9.543, 19.607], [5.769, 16.689, 19.607], [1.643, 15.26, 19.607], [-2.483, 13.831, 19.607], [1.643, 8.59, 21.117], [2.468, 12.878, 21.117], [-1.658, 11.449, 21.117], [-5.783, 10.019, 21.117], [3.294, 17.166, 21.117], [-0.832, 15.736, 21.117], [6.594, 14.307, 21.117], [-0.832, 9.067, 23.388], [-0.007, 13.354, 23.388], [-4.133, 11.925, 23.388], [3.294, 10.496, 23.388], [0.818, 17.642, 23.388], [8.244, 16.213, 23.388], [4.119, 14.784, 23.388], [4.119, 8.114, 24.898], [4.944, 12.402, 24.898], [0.818, 10.972, 24.898], [-3.308, 9.543, 24.898], [5.769, 16.689, 24.898], [1.643, 15.26, 24.898], [-2.483, 13.831, 24.898]]}, "notes_on_the_results": {"warnings": ["The ceramic's highest atom, from which the height is taken, is one B that stands 0.21 Å higher than the top of the bare face. It needn't have risen alone."]}, "run_times": ["search of a film's placings with PET-MAD (154 atoms): 179 s on 16 vCPUs (AMD EPYC).", "r²SCAN+rVV10 relaxation of a slab, 5 runs (42 to 154 atoms): 40 to 488 s each on 16 vCPUs (AMD EPYC)."]}